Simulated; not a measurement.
{"material": "amorphous SiO₂/largely crystalline HfO₂ with an oxide layer of 50% Ge and 50% In", "family": "dipole layers between amorphous silica and largely crystalline hafnia", "design": {"dopant": "In", "codopant": "Ge", "share": 50}, "added_cations_1e14_per_cm2": {"Ge": 3.63, "In": 3.63}, "method": "Learned potentials made this structure. NEP89 quenched the two films, and PET-MAD relaxed them, and then, with every mass set to 25 u, melted the middle of the stack at 5000 K, held it at 3200 K for 4.5 ps, cooled it to 1400 K in 9 ps and then to 100 K, and relaxed it. r²SCAN at 500 eV (PAW, Γ point, dipole correction) then relaxed it for up to 12 steps, towards 0.12 eV/Å. Atoms tagged 0 stayed where the potentials put them, and those tagged 2 moved as one body. The undoped stacks' and crystalline oxides' values were calculated beforehand in the DFT code, with the same PAW files. A threshold shift is the vacuum step of a blank, which is the same stack with a layer of HfO₂, less this stack's.", "check_against_measurements": "This method missed its check: for six elements, differences between mean shifts were 0.32 V off, where 0.25 was allowed and predicting no change gives 0.44. That supports a large change's direction, and not its size. The other quantities are unchecked. No measured shift was compared for Ge. No measured shift was compared for In.", "limits": "There is no silicon channel, gate metal or fixed charge, and the layer was put at the interface by hand. The potentials have no explicit long-range electrostatics. PET-MAD's energies favour large dipoles more than r²SCAN's do, so it probably exaggerates differences between layers. The slab's free faces can set its gap. The melt's height is fixed by an assumed volume for each oxide, which the added thickness mostly repeats.", "note": "This is one small glass. Its step scatters from glass to glass by 0.6 to 1.2 V, depending on the layer, so only the mean of many is a prediction. A state's shares are as the DFT code divides it among the atoms, and another division would give other shares.", "zero_of_the_shifts": "The blank only adds HfO₂ to HfO₂, which should shift nothing, yet its vacuum step lies 0.26 ± 0.05 V from that of the stack with no layer, for an unknown cause. So the zero of these shifts is unsure by about that much, and those from the blank were mostly more negative than the measured ones. This layer's mean shift is negative from the blank and positive from the stack with no layer, so the calculation doesn't show which way it moves a threshold.", "threshold_shift_of_all_cells_V": {"mean": -0.031, "standard_error": 0.067, "cells": 126, "mean_from_the_stack_with_no_layer": 0.234}, "r2SCAN": {"vacuum_step_hafnia_less_silica_eV": -1.046, "slab_gap_eV": 3.069, "highest_filled_state_shares": {"O": 0.95, "Si": 0.0, "Hf": 0.05, "In": 0.0, "Ge": 0.0}, "lowest_empty_state_shares": {"O": 0.55, "Si": 0.04, "Hf": 0.03, "In": 0.36, "Ge": 0.03}, "threshold_shift_V": 0.03, "largest_force_left_eV_per_angstrom": 0.091, "dopants": {"Ge": {"effective_coordination_number": 3.95, "oxygen_bond_angstrom": 1.757, "share_of_its_oxygens_on_Si": 0.13, "share_of_its_oxygens_on_Hf": 0.53}, "In": {"effective_coordination_number": 4.56, "oxygen_bond_angstrom": 2.117, "share_of_its_oxygens_on_Si": 0.53, "share_of_its_oxygens_on_Hf": 0.35}}, "Si_O_Si_bridges": 43, "oxygens_on_one_Si": 10, "O_O_bonds": 0}, "structure_from_the_learned_potentials": {"cell_angstrom": [10.5, 10.5, 29.0], "elements": "O Si O O O Si Si Si Si O O Si O O O O Si O O O O O O Si O Si O O O O O Si O O O O Si O O Si O O Si O Si Si O O O Si Si Si Si O Si Si O Si O O O Si Si O O O O O O O O O O Hf O O O Hf Hf Hf O O O Hf O O O O Hf Hf Hf Hf O Hf Hf O O O O O Hf Hf O O O Hf Hf Hf O O O O O O O Hf O O O O O O O Hf O O Hf Hf Hf O O Hf O O O O Hf O O O O O O Hf O O In O O O O In O O In O O Ge O O O Ge Ge In O Ge", "tags": "1001110111111100000110001101011101111010101110000101000111010000011100012222111221212111111121221122212122212222111211122112121221112211221122121111111111111111111111", "positions_angstrom": [[5.46, 8.365, 15.635], [4.524, 10.298, 5.784], [1.972, 4.996, 6.33], [2.887, 0.034, 9.369], [2.524, 5.144, 10.948], [5.522, 2.408, 11.03], [3.104, 3.962, 6.901], [1.41, 2.891, 14.333], [8.609, 7.727, 11.666], [1.187, 8.53, 10.022], [2.466, 4.145, 14.262], [1.882, 9.91, 10.493], [5.082, 0.882, 10.976], [7.979, 3.692, 13.105], [4.598, 0.019, 7.423], [3.506, 0.895, 5.121], [0.924, 6.164, 6.796], [7.426, 4.479, 6.178], [9.435, 8.549, 8.494], [0.055, 3.165, 13.484], [8.958, 9.318, 11.716], [1.912, 10.171, 6.726], [0.801, 6.593, 8.365], [9.848, 1.529, 6.129], [10.267, 9.209, 14.47], [10.029, 2.494, 16.961], [3.828, 8.836, 5.56], [9.076, 1.51, 12.013], [4.62, 3.964, 6.234], [5.571, 2.596, 12.719], [4.903, 5.947, 10.302], [0.015, 7.637, 9.344], [3.237, 8.404, 8.079], [6.934, 2.729, 10.274], [5.9, 5.217, 12.667], [5.962, 3.75, 14.982], [4.609, 9.892, 11.399], [7.57, 10.186, 7.378], [0.863, 2.545, 15.911], [2.565, 8.672, 6.605], [0.632, 0.316, 10.989], [9.697, 3.078, 6.535], [9.065, 2.477, 13.321], [6.982, 7.472, 11.474], [6.213, 6.044, 11.269], [2.15, 1.126, 6.004], [9.974, 0.565, 7.442], [9.91, 5.659, 6.412], [6.497, 2.114, 6.765], [3.741, 4.788, 9.96], [7.138, 0.727, 6.194], [9.496, 0.236, 11.138], [8.919, 4.444, 6.884], [8.658, 4.427, 8.502], [4.135, 9.626, 8.707], [7.336, 4.101, 9.417], [5.008, 9.12, 9.985], [6.418, 3.889, 13.424], [6.092, 4.233, 8.38], [5.274, 9.68, 12.884], [2.488, 2.455, 6.9], [8.942, 10.105, 8.26], [6.124, 3.7, 6.836], [1.508, 7.546, 6.122], [8.492, 1.073, 5.349], [7.393, 5.22, 10.538], [8.778, 0.341, 9.686], [9.572, 7.038, 10.525], [3.309, 4.565, 8.366], [6.03, 0.002, 5.249], [0.724, 1.404, 5.272], [4.372, 3.356, 10.467], [3.624, 2.748, 22.061], [5.374, 3.865, 22.342], [0.127, 5.275, 21.86], [5.367, 5.236, 23.811], [1.824, 4.241, 20.189], [5.394, 10.015, 17.038], [7.477, 4.839, 18.479], [7.127, 1.282, 23.451], [7.125, 0.025, 21.87], [8.794, 1.22, 19.858], [1.873, 10.486, 23.823], [8.707, 10.056, 18.312], [7.121, 7.999, 22.052], [5.367, 8.982, 20.276], [3.069, 3.775, 17.822], [2.236, 9.201, 20.212], [1.672, 8.708, 18.432], [3.884, 10.45, 19.771], [4.197, 4.241, 16.131], [2.436, 1.807, 17.51], [3.612, 5.276, 21.86], [6.842, 1.961, 19.845], [8.878, 3.864, 22.345], [8.871, 5.238, 23.812], [4.192, 0.884, 17.936], [7.321, 6.185, 16.803], [8.879, 10.486, 23.822], [5.374, 10.486, 23.825], [5.372, 9.116, 22.352], [3.819, 4.69, 19.517], [3.621, 0.024, 21.868], [3.755, 8.884, 17.911], [0.126, 2.749, 22.062], [3.618, 6.527, 23.446], [1.875, 3.866, 22.348], [0.275, 1.249, 20.045], [0.126, 0.026, 21.864], [0.12, 8.0, 22.055], [5.378, 2.429, 23.871], [1.867, 7.679, 23.875], [8.886, 4.178, 20.115], [6.831, 0.398, 18.269], [5.396, 4.855, 17.657], [3.626, 1.279, 23.451], [3.913, 6.159, 15.954], [3.857, 6.496, 18.927], [0.98, 6.961, 19.037], [1.877, 2.428, 23.879], [5.372, 7.676, 23.873], [1.662, 10.438, 16.948], [5.199, 1.225, 20.406], [7.119, 6.529, 23.441], [8.942, 3.64, 16.737], [7.117, 5.275, 21.856], [5.121, 6.907, 17.396], [8.872, 9.117, 22.348], [0.126, 1.277, 23.452], [9.333, 5.8, 18.247], [0.146, 10.066, 19.041], [0.164, 5.306, 19.755], [7.128, 2.75, 22.058], [8.868, 7.678, 23.872], [6.924, 2.916, 18.107], [5.546, 3.838, 20.198], [1.87, 9.117, 22.349], [3.62, 7.999, 22.061], [5.922, 0.769, 15.54], [9.319, 8.494, 17.235], [1.871, 5.237, 23.822], [8.876, 2.429, 23.878], [6.604, 6.42, 19.447], [0.12, 6.53, 23.445], [3.46, 9.782, 14.746], [6.509, 8.486, 17.948], [2.633, 5.802, 12.877], [0.424, 2.535, 18.344], [2.09, 1.467, 13.825], [9.242, 1.064, 17.016], [2.279, 1.309, 19.57], [4.342, 1.189, 14.211], [8.37, 8.849, 20.027], [2.999, 9.715, 11.697], [1.418, 10.208, 14.895], [8.949, 7.08, 13.103], [4.183, 7.176, 13.112], [6.799, 8.114, 19.734], [8.604, 1.662, 14.588], [10.04, 6.458, 15.537], [3.574, 2.293, 15.815], [10.306, 7.494, 14.133], [8.962, 6.842, 16.845], [7.369, 2.189, 16.146], [1.336, 7.212, 13.431], [4.544, 8.488, 14.13]]}, "structure_after_r2SCAN": {"cell_angstrom": [10.5, 10.5, 29.0], "elements": "O Si O O O Si Si Si Si O O Si O O O O Si O O O O O O Si O Si O O O O O Si O O O O Si O O Si O O Si O Si Si O O O Si Si Si Si O Si Si O Si O O O Si Si O O O O O O O O O O Hf O O O Hf Hf Hf O O O Hf O O O O Hf Hf Hf Hf O Hf Hf O O O O O Hf Hf O O O Hf Hf Hf O O O O O O O Hf O O O O O O O Hf O O Hf Hf Hf O O Hf O O O O Hf O O O O O O Hf O O In O O O O In O O In O O Ge O O O Ge Ge In O Ge", "tags": "1001110111111100000110001101011101111010101110000101000111010000011100012222111221212111111121221122212122212222111211122112121221112211221122121111111111111111111111", "positions_angstrom": [[5.784, 8.438, 15.44], [4.524, 10.298, 5.784], [1.972, 4.996, 6.33], [2.901, 0.031, 9.364], [2.556, 5.194, 10.902], [5.59, 2.46, 10.986], [3.104, 3.962, 6.901], [1.668, 2.976, 14.13], [8.647, 7.811, 11.663], [1.218, 8.533, 10.004], [2.706, 4.246, 14.12], [1.922, 9.898, 10.503], [5.022, 0.976, 10.961], [8.203, 3.845, 12.951], [4.598, 0.019, 7.423], [3.506, 0.895, 5.121], [0.924, 6.164, 6.796], [7.426, 4.479, 6.178], [9.435, 8.549, 8.494], [0.317, 3.269, 13.27], [8.988, 9.402, 11.704], [1.912, 10.171, 6.726], [0.801, 6.593, 8.365], [9.848, 1.529, 6.129], [10.488, 9.345, 14.326], [10.344, 2.595, 16.772], [3.828, 8.836, 5.56], [9.196, 1.647, 11.873], [4.62, 3.964, 6.234], [5.797, 2.663, 12.645], [4.923, 6.032, 10.268], [0.03, 7.649, 9.345], [3.237, 8.404, 8.079], [7.0, 2.72, 10.213], [5.995, 5.279, 12.628], [6.258, 3.828, 14.882], [4.666, 9.944, 11.349], [7.57, 10.186, 7.378], [1.153, 2.618, 15.701], [2.565, 8.672, 6.605], [0.688, 0.319, 10.982], [9.697, 3.078, 6.535], [9.302, 2.633, 13.156], [7.034, 7.532, 11.439], [6.239, 6.122, 11.229], [2.15, 1.126, 6.004], [9.974, 0.565, 7.442], [9.91, 5.659, 6.412], [6.497, 2.114, 6.765], [3.777, 4.846, 9.933], [7.138, 0.727, 6.194], [9.552, 0.297, 11.099], [8.919, 4.444, 6.884], [8.658, 4.427, 8.502], [4.135, 9.626, 8.707], [7.347, 4.117, 9.4], [5.08, 9.183, 9.944], [6.645, 3.974, 13.317], [6.092, 4.233, 8.38], [5.456, 9.746, 12.76], [2.488, 2.455, 6.9], [8.942, 10.105, 8.26], [6.124, 3.7, 6.836], [1.508, 7.546, 6.122], [8.492, 1.073, 5.349], [7.386, 5.26, 10.49], [8.797, 0.364, 9.666], [9.598, 7.078, 10.544], [3.309, 4.565, 8.366], [6.03, 0.002, 5.249], [0.724, 1.404, 5.272], [4.46, 3.452, 10.474], [4.003, 2.821, 21.824], [5.753, 3.938, 22.105], [0.506, 5.348, 21.623], [5.746, 5.308, 23.574], [2.208, 4.331, 19.966], [5.735, 10.105, 16.834], [7.778, 4.92, 18.323], [7.506, 1.354, 23.214], [7.504, 0.098, 21.633], [9.152, 1.276, 19.647], [2.252, 10.558, 23.586], [9.056, 10.121, 18.085], [7.5, 8.072, 21.816], [5.73, 9.084, 20.039], [3.366, 3.871, 17.622], [2.593, 9.273, 19.987], [2.028, 8.769, 18.222], [4.234, 10.551, 19.554], [4.459, 4.346, 15.953], [2.76, 1.891, 17.309], [3.991, 5.348, 21.623], [7.207, 2.021, 19.649], [9.257, 3.936, 22.108], [9.25, 5.311, 23.575], [4.53, 0.977, 17.716], [7.622, 6.24, 16.617], [9.258, 10.559, 23.585], [5.754, 10.559, 23.588], [5.751, 9.189, 22.115], [4.198, 4.793, 19.296], [4.0, 0.097, 21.631], [4.106, 8.973, 17.688], [0.506, 2.821, 21.826], [3.997, 6.6, 23.209], [2.254, 3.939, 22.112], [0.619, 1.305, 19.822], [0.505, 0.099, 21.627], [0.499, 8.073, 21.818], [5.757, 2.501, 23.634], [2.246, 7.752, 23.638], [9.255, 4.216, 19.901], [7.172, 0.482, 18.063], [5.681, 4.942, 17.477], [4.005, 1.352, 23.214], [4.216, 6.272, 15.755], [4.174, 6.597, 18.722], [1.332, 7.018, 18.79], [2.256, 2.501, 23.642], [5.751, 7.749, 23.636], [1.988, 10.532, 16.75], [5.548, 1.325, 20.198], [7.498, 6.602, 23.204], [9.271, 3.751, 16.568], [7.496, 5.347, 21.619], [5.456, 7.006, 17.197], [9.251, 9.189, 22.111], [0.505, 1.35, 23.215], [9.624, 5.912, 18.094], [0.491, 10.126, 18.812], [0.531, 5.355, 19.518], [7.507, 2.822, 21.821], [9.247, 7.751, 23.635], [7.252, 2.998, 17.918], [5.951, 3.939, 19.961], [2.249, 9.189, 22.112], [3.999, 8.072, 21.824], [6.232, 0.845, 15.337], [9.625, 8.56, 17.0], [2.25, 5.309, 23.585], [9.255, 2.502, 23.641], [6.902, 6.518, 19.247], [0.499, 6.603, 23.208], [3.711, 9.835, 14.64], [6.876, 8.57, 17.722], [2.788, 5.922, 12.79], [0.766, 2.628, 18.14], [2.36, 1.561, 13.63], [9.574, 1.16, 16.826], [2.625, 1.39, 19.362], [4.61, 1.24, 14.062], [8.734, 8.921, 19.798], [3.069, 9.7, 11.679], [1.676, 10.308, 14.703], [9.008, 7.221, 13.118], [4.354, 7.283, 12.942], [7.154, 8.208, 19.503], [8.887, 1.822, 14.437], [10.37, 6.533, 15.368], [3.871, 2.39, 15.611], [10.481, 7.632, 13.988], [9.263, 6.897, 16.662], [7.658, 2.287, 15.992], [1.449, 7.352, 13.164], [4.779, 8.54, 14.008]]}, "run_times": ["melt and quench of 2 cells with the learned potential PET-MAD, 64 runs (166 atoms): 2,093 to 8,731 s each on 4 vCPUs (AMD EPYC, Intel Xeon).", "r²SCAN relaxation, 128 runs (166 atoms): 123 to 1,197 s each on 16 vCPUs (AMD EPYC, Intel Xeon).", "HSE06 single point, 4 runs (166 atoms): 577 to 977 s each on 16 vCPUs (AMD EPYC, Intel Xeon)."]}